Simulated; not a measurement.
{"formula": "AgBiOF2", "space_group": "Cmcm", "property": "phonon spectrum", "method": {"name": "harmonic phonons by finite displacements in r²SCAN", "program": "The DFT code for the forces and phonopy 4.13 for the interpolation, with our own scripts for the force constants and sums", "known_error": "In our tests of r²SCAN on insulators without moments, the highest optical frequency at Γ, without any longitudinal shift, was typically 1.3% from the measured one (91 crystals) and the entropy at 298 K 1.2% (62), with nine in ten within about 6 and 4%, but one soft polar mode was 30% too low."}, "notes": ["The force constants are from frozen waves at 6 distinct wavevectors, on a superlattice that is at least 7 Å across.", "The LO–TO splitting is from Born charges and ε∞ found by perturbation theory with r²SCAN.", "The optical frequencies at Γ are without the shift of the longitudinal modes.", "The sums over the modes are given whether or not the crystal survives to each temperature, and leave out anharmonicity and thermal expansion.", "An instability between the calculated wavevectors could be missed, as could a weak one to a uniform strain.", "The Debye temperature is that of a Debye spectrum with the same mean frequency, and can lie far from the usual one, which rests on the sound waves.", "The dispersion's lines are in the reciprocal axes of the conventional cell, and run from Γ up to the wave that doubles the primitive cell. A point with * is interpolated, which is least sure for the lowest branches, and can make a real mode imaginary. At ζ = 0 the longitudinal modes have their shift for that direction. On a superlattice under 10 Å across, a low mode with * can be off by half or more, as one was in our test of HfVGe. Here the interpolation may well make the lowest modes too soft.", "Wavevectors q are in the reciprocal axes of the conventional cell. After ≡ comes the shortest equivalent one.", "The vibrations are calculated without spin–orbit coupling, which can shift them with such heavy atoms.", "The remaining notes are on the crystal's structure and ground state.", "r²SCAN puts Cu's and Ag's filled d levels too high, so such a compound's gap is typically 1 to 2 eV too narrow, and can close.", "With spin–orbit coupling a gap in r²SCAN is usually too narrow, so it needn't be nearer the real one than the gap without."], "caution": "Some of these results are doubtful; see the notes after them.", "structure": {"cell": {"a": 3.524, "b": 12.057, "c": 7.267}, "sites": [["Ag", "4a", 0, 0, 0], ["Bi", "4c", 0, 0.2792, 0.25], ["O", "4c", 0, 0.8924, 0.25], ["F", "8f", 0, 0.3336, 0.5532]], "relaxed_in": "r²SCAN", "starting_structure": "a calculated one from the Open Quantum Materials Database"}, "values": {"has_imaginary_modes": false, "highest_frequency_cm-1": 511, "optical_frequencies_at_gamma_cm-1": [47, 49, 59, 62, 71, 88, 120, 122, 132, 143, 165, 171, 178, 184, 188, 200, 202, 225, 264, 317, 339, 363, 364, 395, 410, 458, 477], "highest_longitudinal_frequency_at_gamma_cm-1": 511, "frequencies_at_zone_boundary_cm-1": {"q = (1/2, 1/2, 0)": [27, 38, 49, 57, 79, 92, 94, 102, 104, 114, 130, 134, 143, 146, 163, 176, 199, 203, 206, 210, 230, 232, 313, 318, 374, 380, 402, 413, 434, 442], "q = (1, 0, 0) ≡ (0, 1, 0)": [34, 38, 45, 45, 52, 60, 64, 71, 84, 89, 117, 128, 164, 168, 173, 188, 194, 195, 201, 225, 245, 259, 321, 349, 353, 367, 394, 411, 489, 490], "q = (1/2, 1/2, 1/2)": [36, 36, 50, 50, 83, 83, 93, 93, 111, 111, 123, 123, 158, 158, 172, 172, 196, 196, 215, 215, 264, 264, 294, 294, 380, 380, 401, 401, 438, 438], "q = (0, 0, 1/2)": [37, 37, 47, 47, 60, 60, 61, 61, 99, 99, 140, 140, 146, 146, 176, 176, 198, 198, 215, 215, 290, 290, 349, 349, 353, 353, 420, 420, 473, 473], "q = (1, 0, 1/2) ≡ (0, 1, 1/2)": [38, 38, 42, 42, 58, 58, 62, 62, 107, 107, 148, 148, 157, 157, 187, 187, 200, 200, 214, 214, 272, 272, 328, 328, 351, 351, 408, 408, 485, 485]}, "dispersion_cm-1": {"(ζ, 0, 0)": {"ζ = 0": [0, 0, 0, 47, 49, 59, 65, 71, 88, 120, 132, 143, 165, 171, 178, 184, 188, 200, 202, 225, 252, 264, 317, 339, 363, 395, 410, 458, 476, 477], "ζ = 1/2*": [31, 38, 48, 57, 78, 92, 94, 102, 103, 114, 129, 134, 147, 147, 157, 177, 197, 206, 207, 208, 229, 232, 312, 320, 374, 380, 402, 413, 432, 443], "ζ = 1": [34, 38, 45, 45, 52, 60, 64, 71, 84, 89, 117, 128, 164, 168, 173, 188, 194, 195, 201, 225, 245, 259, 321, 349, 353, 367, 394, 411, 489, 490]}, "(0, ζ, 0)": {"ζ = 0": [0, 0, 0, 47, 49, 59, 62, 73, 88, 120, 122, 132, 143, 165, 178, 178, 184, 188, 200, 225, 257, 264, 317, 339, 364, 376, 395, 410, 458, 511], "ζ = 1/2*": [22, 27, 41, 44, 49, 60, 63, 64, 91, 102, 124, 125, 156, 167, 175, 186, 187, 190, 201, 225, 252, 261, 319, 342, 361, 371, 394, 410, 469, 505], "ζ = 1": [34, 38, 45, 45, 52, 60, 64, 71, 84, 89, 117, 128, 164, 168, 173, 188, 194, 195, 201, 225, 245, 259, 321, 349, 353, 367, 394, 411, 489, 490]}, "(0, 0, ζ)": {"ζ = 0": [0, 0, 0, 47, 50, 59, 62, 71, 88, 122, 123, 132, 165, 169, 171, 178, 184, 200, 202, 225, 264, 317, 338, 339, 363, 364, 395, 449, 458, 477], "ζ = 1/4*": [21, 23, 42, 45, 60, 60, 62, 68, 78, 123, 127, 131, 157, 163, 169, 183, 187, 202, 206, 222, 271, 309, 341, 343, 358, 361, 403, 438, 466, 476], "ζ = 1/2": [37, 37, 47, 47, 60, 60, 61, 61, 99, 99, 140, 140, 146, 146, 176, 176, 198, 198, 215, 215, 290, 290, 349, 349, 353, 353, 420, 420, 473, 473]}}, "density_of_states": {"bin_width_cm-1": 40, "percent_of_modes": [4, 17, 12, 11, 13, 10, 5, 6, 2, 6, 9, 3, 1]}, "mean_frequency_cm-1": 203, "mean_frequency_by_element_cm-1": {"Ag": 87, "Bi": 106, "O": 383, "F": 219}, "debye_temperature_of_the_mean_frequency_K": 389, "widest_gap_cm-1": 0, "zero_point_energy_meV_per_atom": 37.7, "vibrational_free_energy_meV_per_atom": {"50 K": 37, "100 K": 32, "200 K": 13, "298 K": -17, "600 K": -148, "1000 K": -382}, "vibrational_entropy_J_per_K_mol_atoms": {"50 K": 5.0, "100 K": 12.4, "200 K": 24.4, "298 K": 33.0, "600 K": 49.5, "1000 K": 62.0}, "isochoric_heat_capacity_J_per_K_mol_atoms": {"50 K": 7.6, "100 K": 14.1, "200 K": 20.3, "298 K": 22.5, "600 K": 24.3, "1000 K": 24.7}, "isochoric_specific_heat_at_298_K_J_per_g_K": 0.303, "mean_on_site_force_constant_N_per_m": {"Ag": 76, "Bi": 198, "O": 146, "F": 60}, "rms_displacement_along_one_axis_at_298_K_Å": null, "rms_displacement_along_one_axis_at_0_K_Å": null, "rms_displacement_by_axis_at_298_K_Å": null}, "ground_state": {"method": "r²SCAN", "program": "dft", "energy_above_hull_meV_per_atom": 28, "magnetic_order": "none"}, "notes_on_the_results": {"notes": ["No mode is imaginary at the wavevectors that were calculated. Between them the interpolation dips to 16i cm⁻¹ in a few modes, which is probably its own error. Calculated directly at q = (1/8, 1/8, 0), where it gave 12i, the lowest mode is 21 cm⁻¹.", "The zone's boundary is listed only where a wave doubles the cell. The softest mode there has 63% of its kinetic energy on Ag and 26% on Bi. Ag moves furthest.", "The spectrum has no gap wider than 6 cm⁻¹.", "The displacements are unsettled and may be far off, and the sums at 50 to 200 K are less sure than the rest, since they rest on the longest waves, which the interpolation makes too soft."]}, "run_times": {"this_property": ["r²SCAN single point, 14 runs (10 atoms, 192 k-points): 17 to 37 s each on 4 vCPUs (AMD EPYC), summing to 7.6 min.", "r²SCAN single point, 43 runs: from 12 s (20 atoms, 96 k-points) to 2.4 min (80 atoms, 24 k-points) on 16 vCPUs (AMD EPYC), summing to 29 min.", "r²SCAN DFPT permittivity and Born charges with their ground state (10 atoms, 120 k-points, further k-points of its own for the field's response): 24 s on 16 vCPUs (AMD EPYC).", "phonopy, phonon spectrum and thermal properties from given force constants (10 atoms): 3 s on 4 vCPUs (AMD EPYC).", "phonopy, phonon density of states from given force constants (10 atoms): 2 s on 4 vCPUs (AMD EPYC).", "phonopy, phonon dispersion from given force constants (10 atoms): 2 s on 4 vCPUs (AMD EPYC).", "Together these used 8.2 vCPU-hours."]}}